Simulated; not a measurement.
{"formula": "C14H6K2O18Tb2", "space_group": "P-1", "property": "point defect", "of": {"defect": "Cl on O's site", "site": ["O", "2i", 0.2089, 0.1383, 0.1853]}, "method": {"name": "r²SCAN+rVV10 supercell at one k-point, searched from several starting structures in PBEsol, corrected for its size, and set against HSE06's band edges", "program": "VASP 6.6.1, with our DFT code for the band edges and the permittivity, and pydefect 0.10.1 for the correction"}, "notes": ["Only the nearest neighbours are listed, so longer bonds may be left out.", "The remaining notes are on the crystal's structure and ground state.", "Tb is calculated as trivalent, with its 4f electrons held in the core, so their moment and levels are left out. Its PAW file is pslibrary's, regenerated with an added f projector that was set by agreement with VASP.", "Tb's filled 4f level can really lie above the anions' bands, and narrow the gap greatly.", "The gap in r²SCAN+rVV10 is usually too narrow, unless a real 4f level lies inside it."], "caution": "Some of these results are doubtful; see the notes after them.", "structure": {"cell": {"a": 6.619, "b": 7.488, "c": 10.797, "alpha": 100.44, "beta": 103.08, "gamma": 106.99}, "sites": [["K", "2i", 0.1317, 0.3765, 0.3966], ["Tb", "2i", 0.1313, 0.8463, 0.2467], ["H", "2i", 0.1344, 0.1754, 0.1102], ["H", "2i", 0.363, 0.2307, 0.2249], ["H", "2i", 0.4399, 0.7848, 0.9357], ["C", "2i", 0.0315, 0.4375, 0.045], ["C", "2i", 0.2964, 0.4799, 0.7259], ["C", "2i", 0.3682, 0.1316, 0.8067], ["C", "2i", 0.4004, 0.4858, 0.8671], ["C", "2i", 0.4346, 0.3246, 0.9042], ["C", "2i", 0.466, 0.6594, 0.964], ["C", "2i", 0.484, 0.0995, 0.5085], ["O", "2i", 0.0078, 0.2667, 0.9883], ["O", "2i", 0.1009, 0.5146, 0.1662], ["O", "2i", 0.1116, 0.3472, 0.6625], ["O", "2i", 0.1649, 0.0363, 0.7561], ["O", "2i", 0.2089, 0.1383, 0.1853], ["O", "2i", 0.3065, 0.1017, 0.4378], ["O", "2i", 0.3635, 0.759, 0.4089], ["O", "2i", 0.392, 0.6088, 0.6789], ["O", "2i", 0.4797, 0.9259, 0.2138]], "relaxed_in": "r²SCAN+rVV10", "starting_structure": "a measured one from the Crystallography Open Database"}, "values": {"stable_charges": null, "transition_levels": null, "formation_energy_with_fermi_level_at_valence_band_top_eV": null, "formation_energy_with_fermi_level_in_mid_gap_eV": null}, "ground_state": {"method": "r²SCAN+rVV10", "program": "our DFT code", "energy_above_hull_meV_per_atom": 98, "magnetic_order_without_4f_moments": "none"}, "notes_on_the_results": {"notes": ["Charges from +1 to −1 were calculated, in a supercell of 126 atoms whose images lie 11.3 Å apart. There, at one mean-value k-point, away from Γ, VASP relaxed 13 defect structures with PBEsol, and then, with r²SCAN+rVV10, the best at each charge that the defect held. A relaxation stops, often at its first step in the second functional, once it is predicted to gain under 4 meV more in the first or 8 meV in the second, and that gain is counted. One that runs out of steps may have up to 50 meV left. The size correction (after Kumagai and Oba) uses a static permittivity of 4.5 to 9.1 by axis. Of three sites it is on the one that is lowest at a charge of +1, by 0.73 and 0.74 eV in PBEsol. Its other charges were started only there, and on another site its levels may differ. Of the nine sites that O has, only three were calculated.", "The band edges are HSE06's, by our DFT code, 4.5 eV apart. Aligned by the mean electrostatic potential, HSE06's valence-band top lies 0.59 eV below r²SCAN+rVV10's, and its conduction-band bottom 0.48 eV above r²SCAN+rVV10's, whose gap is 3.46 eV with the supercell's settings. The 4f electrons of Tb are held in the core, so any band edge, level or trapping that they would bring is left out. Unless it is said below, a deep level stays put while those edges move, so its depth changes by that edge's shift.", "The defect's levels aren't settled, since at a charge of −1 a run didn't finish or didn't settle.", "The study goes on without counting those runs of the defect, so none of the numbers below is settled. As the Fermi level rises through the gap, the defect's charge goes from +1 to 0. (+1/0) lies 2.35 eV above the valence-band top and 2.17 eV below the conduction-band bottom: its electron traps itself on and around one C (one with 1 C and 2 O neighbours). That comes from the closed shell's own orbital, counted from the band edge, which avoids the self-interaction that spreads such a carrier. This level moves with that edge, so HSE06's shift is no part of its depth. In our tests an electron that spreads this far over its neighbours came out up to 1 eV deeper than in HSE06, where that charge often wasn't stable. A missing state could only deepen the donor level.", "At a charge of +1, it has 2 H at 1.69 to 1.93 Å, where O had 2 H at 0.99 Å, and 2 H atoms have moved 0.9 Å away from the defect's site. At a charge of 0 the defect has the trapped electron. 25% of its orbital is on one C, with 54% in all on four O and 13% on another C nearby. The first C's 2 bonds to O, of 1.23 to 1.31 Å, lengthen by 0.05 Å, and its bond to C, of 1.52 Å, shortens by 0.11 Å.", "Formation energy, not settled: 1.34 eV with the Fermi level in mid-gap (−0.93 eV at the valence-band top and 1.43 eV at the conduction-band bottom), with chemical potentials, counted from the elements at 0 K, of −1.35 eV for Cl and −2.08 eV for O, in equilibrium with elemental C, solid CO₂ from the Materials Project, solid H₂O from the Materials Project, solid KTb(CO₃)₂ (structure by analogy), solid KCl from the Materials Project and solid TbCl₃·6H₂O (structure by analogy). By these energies the crystal can't form from H₂ and O₂ at 1000 K and 1 bar (−0.71 eV for H and −1.10 eV for O), so, of the growths that its competing phases allow, the one that needs the least of those gases is taken, whether or not it is the best. Where the energy is below zero, the defect would form until it had moved the Fermi level. The competing phases have Tb only as trivalent, so a real phase with another valence could raise the defect's least cost. These energies put the crystal 98 meV per atom above its competing phases of other formulas, so it is taken as level with them, which narrows the chemical potentials' range or fixes them.", "At a charge of 0 the defect can capture a hole from the valence-band top, which frees 2.35 eV. Its luminescence isn't settled, since its levels aren't, so these numbers are only for information. The atoms then move, by 2.7 amu^½ Å in mass-weighted distance, and give 1.01 eV to phonons, so the emission peaks at 1.34 eV. Of that relaxation, 0.30 eV is the correction for the cell's size, mostly for the ions' polarisation beyond it. The motion and its forces are only those within the cell. By the forces that set off that motion, the phonons' mean energy is 164 meV, and so the Huang–Rhys factor is 6.2. That makes the band 0.96 eV wide at half its height in the cold, and 0.96 eV at 300 K. The two states' parabolas cross 0.44 eV up, which is the classical barrier to capture without light. Any error in HSE06's gap passes into these energies.", "At a charge of −1 at least one starting structure didn't settle, or rearranged the whole cell, and is left out. At a charge of −1 the extra electrons spread widely from each of the search's usual starting structures that settled in PBEsol, whose conduction band lies too low. A DX centre isn't ruled out."], "on_the_method": {"known_error": "Twenty donors' levels were 0.15 eV from measured ones on average, but the seven deeper than 0.1 eV were 0.4 off and the worst 1.4; formation energies were 0.5 eV off for Schottky and Frenkel pairs, nearly all in halides, and a like calculation of neutral oxygen vacancies was 0.8 eV off."}}, "run_times": {"this_property": ["Our DFT code, r²SCAN single point, 2 runs (42 atoms): 6 s (24 k-points) and 17 s (96 k-points) on 16 vCPUs (Intel Xeon).", "Our DFT code, r²SCAN single point with band energies, 3 runs (42 atoms): from 13 s (60 k-points, bands at 4 k-points) to 24 s (24 k-points, bands at 91 k-points) on 16 vCPUs (Intel Xeon), summing to 52 s.", "Our DFT code, HSE06 single point with band energies (42 atoms, 18 k-points, bands at 3 k-points): 8.4 min on 16 vCPUs (Intel Xeon).", "Our DFT code, r²SCAN DFPT Γ-point phonons, permittivity and Born charges with their ground state (42 atoms, 24 k-points, 128-point k-mesh for the field's response in a reduced basis): 55 min on 16 vCPUs (Intel Xeon).", "pydefect, finite-size charge corrections, 19 runs: 2 to 4 s each on 4 vCPUs, summing to 48 s.", "Its runs, timed or not, include those on the perfect crystal, and any on an element, but not those behind its hull of competing phases."]}}